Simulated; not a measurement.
{"formula": "FeAl2B2", "space_group": "P4/mbm", "property": "magnetic ground state among collinear orders", "method": {"name": "r²SCAN", "program": "dft", "known_error": "On metals of V to Ni other than oxides and halides in our tests, it told rightly whether a magnet has a net moment or is an antiferromagnet in 82 of 96, made strong magnets' net moments 14% too large on average, and gave moments to 13 of 22 that have no magnetic order. Its competing phases and elements may have used one too. Put on one zero, their energies agreed within 0.13 meV per atom in nine of ten, but about one magnetic run in fifty ended in another state."}, "notes": ["The moments are spins alone, and a site's is that within a sphere whose radius is about 0.4 of its atom's shortest bond.", "r²SCAN puts the magnetic metals Cr, Fe and Co too low in energy beside many of their compounds, so one that has been made can seem unstable, most of all where that element is among its competing phases.", "r²SCAN can give a metal moments that are too large, or that the real one lacks, and can choose the wrong order."], "caution": "Some of these results are doubtful; see the notes after them.", "values": {"magnetic_order": "antiferromagnetic", "kind_of_order_is_decided_in_this_method": false, "net_moment_μB_per_formula_unit": 0.0, "site_moments_μB": {"Fe": [0.73, -0.73]}, "list_of_orders": [{"order": "the ground state's order (spins opposed in none of the Fe–Fe pairs at 3.14 Å, all at 3.89 Å and none at 5.50 Å)", "energy_meV_per_magnetic_atom": -4.0}, {"order": "spins opposed in none of the Fe–Fe pairs at 3.14 Å, half at 3.89 Å and half at 5.50 Å", "energy_meV_per_magnetic_atom": -1.5}, {"order": "spins opposed in none of the Fe–Fe pairs at 3.14 Å, half at 3.89 Å and all at 5.50 Å", "energy_meV_per_magnetic_atom": -1.5}, {"order": "parallel spins (0.5 μB on Fe)", "energy_meV_per_magnetic_atom": 0}, {"order": "spins opposed in all of the Fe–Fe pairs at 3.14 Å, all at 3.89 Å and none at 5.50 Å (0.4 μB on Fe)", "energy_meV_per_magnetic_atom": 15.9}]}, "structure": {"cell": {"a": 5.497, "c": 3.153}, "sites": [["Fe", "2a", 0, 0, 0], ["Al", "4h", 0.1855, 0.6855, 0.5], ["B", "4g", 0.3906, 0.8906, 0]], "relaxed_in": "r²SCAN", "starting_structure": "a calculated one from the Alexandria database"}, "ground_state": {"method": "r²SCAN", "program": "dft", "energy_above_hull_meV_per_atom": 66}, "notes_on_the_results": {"notes": ["By their coarse meshes of k-points, the list's energies can be several meV off.", "The magnetic order is undecided, since the lowest states are too close to rank with confidence. One of them has a net moment of 0.4 μB per formula unit, and the values are for another. Spins are parallel out to 3.15 Å, and opposed in all of the Fe–Fe pairs at 3.89 Å and in all at 5.00 Å. The spins form alternating (100) layers, 2.7 Å apart.", "This is the lowest state found from 15 collinear starts. The list's distances and energies, per Fe, are from rougher runs with fewer k-points, on the structure relaxed from parallel spins. With the two compared states relaxed and with the full k-points, this state lies 3.7 meV per Fe below parallel spins. The list leaves out further states, from +14.1 up."]}}